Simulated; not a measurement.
{"property": "core-level binding energies and their shifts (XPS)", "surface": "Ru(0001), with a full layer of H in fcc hollows", "species": "Ti(NMe2)4 (tetrakis(dimethylamido)titanium), after a reaction on the surface. It has become C8H25N4Ti (with H from the slab, with no bond to the surface). Within the slab 3 Ru–H bonds opened.", "structure_from": "r²SCAN+rVV10 in our DFT code relaxed it, after a search with a learned potential. That search was for the whole adsorbate and met this product on the way, so other products may lie lower, and the barrier to it wasn't calculated. In that functional it lies at -1.35 eV from the clean slab and the free adsorbate.", "series": ["Core levels of the products of the adsorption of compounds of Ti on Ru(0001), with a full layer of H in fcc hollows, changing the ligands", "Core levels of the products of the adsorption of the compounds M(NMe2)4 on Ru(0001), with a full layer of H in fcc hollows, changing the central atom M", "Core levels of the products of the adsorption of Ti(NMe2)4 on Ru(0001), changing how the surface is ended"], "slab": "The slab was cut from the bulk crystal, with 4 atomic layers. The lowest 2 are held at the bulk's places. Here its cell has 64 Ru, 40 H, Ti, 8 C and 4 N in all, on 1.01 nm², which makes 0.99 of the added species per nm².", "definition": "A binding energy is the energy that takes one electron out of that atom's core shell, with the other electrons relaxed and the nuclei held, as in the main line of an X-ray photoelectron spectrum (XPS). It counts from the Fermi level. For a shift from a gas, the clean face's work function is added. A shift is this line less the other, so that a positive one is a higher binding energy. Its initial-state part is the change in the depth of the shell's Kohn–Sham level without a hole, and its final-state part is the rest, which is negative where the hole is better screened. Satellites, multiplets and vibrations are left out.", "method": "Plane-wave PAW DFT in VASP 6.6.1, in r²SCAN, RPBE and PBEsol, all on that one structure, with a cutoff of 450 eV, real-space projectors, Gaussian smearing of 0.15 eV, a shifted 3×3 mesh, and the Coulomb kernel cut off across the vacuum. The PAW files are Ru, H, Ti_sv, C and N_GW. Each energy is the difference of two self-consistent total energies, with and without the hole (ΔSCF). The hole is spherical and has no spin, and the rest of the core is frozen. The runs have no spin. The electron goes to the Fermi level. Our own classical correction, for a charge and its mirror image with the calculated dipole, takes out the repulsion of the hole's periodic images. Charges are Bader's, from critic2, and count the hole's own. They're only a rough guide to a shift, since a hole makes its atom's basin swell, and the border between two atoms of one element moves easily. So a species' gain of Bader electrons overstates what the hole draws from the slab, most of all where its atom is bonded to the surface. A bond here is a distance within about 0.4 Å of the sum of two covalent radii.", "scale": "The calculation gives only differences, so each functional is made to match one measured line of each element, which no shift depends on: Ti 2p3/2 at 453.8 eV from the Fermi level in titanium (as given by the X-Ray Data Booklet); N 1s at 405.52 eV in NH3 gas (as given by Jana and Herbert, 2023); C 1s at 290.84 eV in CH4 gas (as given by Wang and Chong, 2025); Ru 3d5/2 at 280 eV from the Fermi level in ruthenium (as given by the X-Ray Data Booklet).", "known_errors": "Our lab check was on faces of metals, clean and with atoms or small molecules. r²SCAN missed 19 measured shifts of the substrate's own top atoms by 0.07 eV on average, or 20% of their mean size (RPBE by 0.06 eV and PBEsol by 0.06 eV), and by 0.1 at most, and had the right sign in 15 of the 15 of 0.2 eV or more. It missed 34 binding energies by 0.20 eV on average, or 0.05% (RPBE by 0.26 eV and PBEsol by 0.27 eV), and by 0.7 at most. In a change of those from one species or surface to another it missed by 0.29 eV, or 23% of the changes' mean size. That met our own marks. It had no case like this one, with such a species on this sort of substrate, so these values' errors may be larger. A transition metal's own line in a compound is less sure: r²SCAN missed 6 measured shifts of Ti, Cr, Fe and Co between gases by 0.45 eV on average, or 18% (HSE06 by 0.30 eV). The scale of Ti is set in a metallic crystal, and carries over to other materials less well. On such scales r²SCAN's binding energies of gases were off from measurements by -0.1 to +0.1 eV for Sn, -1.2 to -0.3 eV for Ti, -1.1 to -0.3 eV for Cr, +0.3 to +0.4 eV for Fe and +0.2 to +0.9 eV for Co (at most 0.3%), and no other element was tested. A distance between such a line and another element's has that error too, and shifts between like compounds should be surer. On the molecules by which we chose the PAW files, r²SCAN's shifts differed on average from those of all-electron PySCF, whose whole core relaxes, by 0.09 eV for Ti (3%; 3 molecules; 0.10 eV in the final-state part alone), 0.04 eV for N (1%; 8 molecules; 0.02 eV in the final-state part alone), 0.05 eV for C (1%; 10 molecules; 0.03 eV in the final-state part alone) and 0.34 eV for Ru (5%; 3 molecules; 0.07 eV in the final-state part alone). In tests on Al, Cu or Ru, a line moved by 0.02 eV on average and 0.07 at most with the holes twice as far apart, at the same coverage (6 holes, in PBEsol); by 0.01 eV on average and 0.02 at most with a finer k-mesh (6 holes, in PBEsol); by 0.04 eV on average and 0.14 at most with a cutoff of 600 eV and exact projectors (6 holes, in r²SCAN). At the top of a tall species the holes' distance moved one by 0.11 eV. No thicker slab of a metal was tested. No shift of a surface species from a free molecule was checked against measurements, and such a one also has the error of the face's vacuum level. The lines are for this coverage, and include the field of the species in the other cells. In three PBEsol tests outside metals, a quarter of the coverage moved a line by 0.14 to 0.37 eV, or 14 to 27% of the species' change to the vacuum level. A line also depends on its structure: bonds 0.02 Å shorter moved one molecule's Hf 4f by 0.22 eV.", "substrate": {"about": "Its own lines are of a hole in a supercell of 96 atoms of the bulk crystal, at the slab's calculated lattice. The scales' crystals have lattices of their own, so even a pure metal's line can differ a little from the one that sets its scale.", "binding_energy_eV": {"Ru 3d5/2": {"r²SCAN": 279.99, "RPBE": 280.0, "PBEsol": 279.99}}, "clean_face's_work_function_eV": {"r²SCAN": 5.0, "RPBE": 4.84, "PBEsol": 5.03}, "work_function_with_the_species_in_r²SCAN_eV": 2.29}, "lines": [{"line": "Ti 2p3/2", "atom": "Ti1", "which_is": "Ti in C8H25N4Ti (which has no bond to the surface), bonded to 4 N", "atoms_like_it_with_itself": 1, "bond_lengths_ang": {"N": [1.86, 1.87, 1.89, 2.17]}, "height_over_the_clean_face's_outermost_heavy_atom_ang": 4.7, "doubt": "The hole draws much of an electron from the slab, although its species has no bond to the surface. That state may be weak in a spectrum, whose main line would then lie higher. So cases with and without spin compare poorly.", "binding_energy_eV": {"RPBE": 455.51, "PBEsol": 455.46}, "shifts": [{"from": "free Ti(NMe2)4's Ti bonded to 4 N", "eV": {"r²SCAN": 0.06, "RPBE": -0.04, "PBEsol": 0.18}, "initial-state_part_in_r²SCAN_eV": 2.93, "final-state_part_in_r²SCAN_eV": -2.87}], "in_r²SCAN": {"bader_charge_without_and_with_the_hole_e": [1.99, 1.63], "species'_gain_of_bader_electrons_with_the_hole": 1.07, "correction_for_the_hole's_images_already_included_eV": 0.0}}, {"line": "N 1s", "atom": "N2", "which_is": "N in C8H25N4Ti (which has no bond to the surface), bonded to H, 2 C and Ti", "atoms_like_it_with_itself": 1, "bond_lengths_ang": {"H": [1.04], "C": [1.48, 1.48], "Ti": [2.17]}, "height_over_the_clean_face's_outermost_heavy_atom_ang": 3.5, "doubt": "With a hole in every cell the work function is under 2 eV, so the species probably draws too many electrons. In one such test, putting the holes twice as far apart cut those by 30%, and the line by 0.11 eV. The hole draws much of an electron from the slab, although its species has no bond to the surface. That state may be weak in a spectrum, whose main line would then lie higher.", "binding_energy_eV": {"r²SCAN": 400.85, "RPBE": 400.8, "PBEsol": 400.79}, "shifts": [{"from": "free Ti(NMe2)4's N bonded to 2 C and Ti", "eV": {"r²SCAN": 3.02, "RPBE": 2.87, "PBEsol": 2.82}, "initial-state_part_in_r²SCAN_eV": 4.21, "final-state_part_in_r²SCAN_eV": -1.19}], "in_r²SCAN": {"bader_charge_without_and_with_the_hole_e": [-1.23, -1.23], "species'_gain_of_bader_electrons_with_the_hole": 0.6, "correction_for_the_hole's_images_already_included_eV": -0.03}}, {"line": "C 1s", "atom": "C3", "which_is": "C in C8H25N4Ti (which has no bond to the surface), bonded to 3 H and N", "atoms_like_it_with_itself": 8, "bond_lengths_ang": {"H": [1.09, 1.09, 1.09], "N": [1.48]}, "height_over_the_clean_face's_outermost_heavy_atom_ang": 3.7, "doubt": "With a hole in every cell the work function is under 2 eV, so the species probably draws too many electrons. In one such test, putting the holes twice as far apart cut those by 30%, and the line by 0.11 eV. The hole draws much of an electron from the slab, although its species has no bond to the surface. That state may be weak in a spectrum, whose main line would then lie higher.", "binding_energy_eV": {"r²SCAN": 286.85, "RPBE": 286.78, "PBEsol": 286.66}, "shifts": [{"from": "free Ti(NMe2)4's C bonded to 3 H and N (the mean of 8 such atoms, at 290.83 eV in r²SCAN, which lie from 290.77 to 290.88)", "eV": {"r²SCAN": 1.03, "RPBE": 0.87, "PBEsol": 0.89}, "initial-state_part_in_r²SCAN_eV": 2.57, "final-state_part_in_r²SCAN_eV": -1.54}], "in_r²SCAN": {"bader_charge_without_and_with_the_hole_e": [0.25, -0.81], "species'_gain_of_bader_electrons_with_the_hole": 0.54, "range_of_the_like_atoms'_initial-state_shifts_from_this_one_eV": [-0.5, 0.46], "correction_for_the_hole's_images_already_included_eV": -0.03}}, {"line": "N 1s", "atom": "N4", "which_is": "N in C8H25N4Ti (which has no bond to the surface), bonded to 2 C and Ti", "atoms_like_it_with_itself": 3, "bond_lengths_ang": {"C": [1.44, 1.45], "Ti": [1.87]}, "height_over_the_clean_face's_outermost_heavy_atom_ang": 5.0, "doubt": "With a hole in every cell the work function is under 2 eV, so the species probably draws too many electrons. In one such test, putting the holes twice as far apart cut those by 30%, and the line by 0.11 eV. The hole draws much of an electron from the slab, although its species has no bond to the surface. That state may be weak in a spectrum, whose main line would then lie higher.", "binding_energy_eV": {"r²SCAN": 399.08, "RPBE": 399.02, "PBEsol": 399.15}, "shifts": [{"from": "free Ti(NMe2)4's N bonded to 2 C and Ti", "eV": {"r²SCAN": 1.25, "RPBE": 1.1, "PBEsol": 1.18}, "initial-state_part_in_r²SCAN_eV": 2.96, "final-state_part_in_r²SCAN_eV": -1.71}], "in_r²SCAN": {"bader_charge_without_and_with_the_hole_e": [-1.27, -1.21], "species'_gain_of_bader_electrons_with_the_hole": 0.75, "range_of_the_like_atoms'_initial-state_shifts_from_this_one_eV": [-0.06, 0.15], "correction_for_the_hole's_images_already_included_eV": -0.05}}, {"line": "Ru 3d5/2", "atom": "Ru5", "which_is": "surface Ru bonded to 2 H and 9 Ru", "atoms_like_it_with_itself": 3, "bond_lengths_ang": {"H": [1.87, 1.88], "Ru": "2.59 to 2.72"}, "height_over_the_clean_face's_outermost_heavy_atom_ang": 0.0, "binding_energy_eV": {"r²SCAN": 279.71, "RPBE": 279.73, "PBEsol": 279.72}, "shifts": [{"from": "the substrate's own line", "eV": {"r²SCAN": -0.28, "RPBE": -0.27, "PBEsol": -0.27}, "initial-state_part_in_r²SCAN_eV": -0.22, "final-state_part_in_r²SCAN_eV": -0.06}], "in_r²SCAN": {"bader_charge_without_and_with_the_hole_e": [0.07, -0.23], "correction_for_the_hole's_images_already_included_eV": 0.0}}], "agreement_of_the_functionals": {"shifts_whose_sign_they_agree_on": 4, "shifts_whose_sign_they_disagree_on": 0, "other_shifts_within_0.1_eV_of_zero_in_one_or_more": 1, "their_mean_span": "0.15 eV, or 13% of the shifts' mean size"}, "clean_face's_top_atoms'_binding_energies_in_r²SCAN_eV": ["Ru bonded to 3 H and 9 Ru, 0.0 Å deep: 279.77", "Ru bonded to 12 Ru, 2.1 Å deep: 280.10"], "structure": {"about": "In Å, with z along the outward normal. The atoms with lines are numbered, and the rest of the species and the slab's nearest atoms follow.", "cell_ang": [[10.788, 0.0, 0.0], [-5.394, 9.343, 0.0], [0.0, 0.0, 25.0]], "atoms": ["Ti1 0.00 0.00 0.00", "N2 -0.81 -1.56 -1.27", "C3 -2.26 -1.78 -1.04", "N4 1.83 -0.29 0.26", "Ru5 -2.04 -1.31 -4.77", "H -0.72 -1.30 -2.28", "C -0.07 -2.83 -1.11", "H -0.16 -3.16 -0.07", "H -0.49 -3.60 -1.77", "H 0.97 -2.69 -1.37", "H -2.82 -0.90 -1.36", "H -2.43 -1.96 0.03", "H -2.61 -2.63 -1.62", "C -0.61 -1.49 2.35", "N -0.87 -0.23 1.67", "C -1.78 0.61 2.41", "H -1.53 -2.09 2.44", "H 0.12 -2.08 1.80", "H -0.22 -1.32 3.36", "H -1.92 1.56 1.89", "H -1.39 0.82 3.41", "H -2.76 0.14 2.53", "C 2.48 -0.13 -1.03", "C 2.72 -0.64 1.33", "H 1.76 0.14 -1.81", "H 2.96 -1.06 -1.37", "H 3.24 0.66 -1.01", "H 2.17 -0.72 2.27", "H 3.21 -1.60 1.14", "H 3.50 0.11 1.45", "C -1.72 2.06 -0.76", "N -0.31 1.75 -0.56", "C 0.56 2.87 -0.83", "H -2.35 1.18 -0.56", "H -2.04 2.87 -0.10", "H -1.91 2.36 -1.80", "H 1.61 2.58 -0.73", "H 0.41 3.26 -1.84", "H 0.36 3.69 -0.12", "H -3.39 -2.08 -3.73", "H -2.05 0.24 -3.70", "H 0.62 0.24 -3.71", "H -0.71 2.58 -3.73", "H 0.64 -4.40 -3.72", "H -3.41 2.60 -3.70", "H 3.33 0.26 -3.71", "H 0.64 4.94 -3.71", "H 1.99 2.59 -3.70", "Ru -2.07 -2.85 -6.85", "Ru -0.72 -0.52 -6.85", "Ru -3.42 -0.52 -6.84", "H -2.06 -4.39 -3.70", "H 1.95 -2.08 -3.71", "Ru -0.72 -3.61 -4.77", "Ru 0.61 -1.31 -4.76", "Ru -0.71 1.02 -4.74", "Ru -3.40 -3.63 -4.74", "Ru -3.42 1.04 -4.74", "Ru -4.76 -1.29 -4.74", "Ru 0.64 3.38 -4.74", "H -6.11 -2.08 -3.69", "Ru 1.98 1.04 -4.75", "Ru -2.07 3.38 -4.74"]}, "run_times": ["the ground state of a slab in VASP, in PBEsol and then RPBE and then r²SCAN (117 atoms): 2,372 s on 16 vCPUs (AMD EPYC).", "a core hole of a slab in VASP, in PBEsol and then RPBE and then r²SCAN, 5 runs (117 atoms): 2,447 to 3,818 s each on 16 vCPUs (AMD EPYC, Intel Xeon)."]}